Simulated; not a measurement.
{"formula": "AuGe2S2", "space_group": "C2/m", "property": "Seebeck coefficient against doping and temperature", "of": {"carriers": "holes"}, "method": {"name": "Boltzmann equation at a constant relaxation time, on r²SCAN's bands with spin–orbit coupling and without rVV10", "program": "The DFT code and BoltzTraP2 26.3.1", "known_error": "In our tests on six undoped semimetals at 300 K, it had the wrong sign in four, and missed the measured coefficients by 9 to 177 μV/K. In later tests with the DFT code on ScAs and WSi₂, whose bands overlap by over 1 eV, it had the right signs, and missed their small coefficients by up to 7 μV/K. Our only test on a doped crystal whose bands overlap by over 0.1 eV in r²SCAN was Cu₃SbSe₄, which is really a semiconductor, and there it missed measured coefficients by up to 340 μV/K. Our checks add no k-points between the lines that a note describes, so a value can occasionally be off by several times what they show, above all where many bands cross near an edge, as in a supercell."}, "notes": ["Each mass is that of one parabolic band with as many holes and the same conductivity or Seebeck coefficient. Those are of the holes alone, and count the undoped crystal's own among them.", "While one sign of carrier conducts, the coefficient depends on how the relaxation time changes with energy, and not on its length. The second set of values has scattering in proportion to the density of states, which in doped crystals missed measurements by more, nearly always falling short, and sometimes had the wrong sign. Among undoped semimetals it had the measured sign in CoSi, NbP, NbAs, TaAs and ScAs, but on r²SCAN's bands not in Fe₂VAl.", "Doping only moves the Fermi level in the static crystal's bands, which is crude at 10²¹ per cm³. Phonon drag and polarons are left out, and whether the crystal can be so doped or so heated isn't calculated."], "caution": "Some of these results are doubtful; see the notes after them.", "structure": {"cell": {"a": 21.173, "b": 3.397, "c": 5.98, "beta": 102.07}, "sites": [["Au", "4i", 0.2251, 0, 0.3044], ["Ge", "4i", 0.1172, 0, 0.4096], ["Ge", "4i", 0.3133, 0, 0.0701], ["S", "4i", 0.1097, 0, 0.7981], ["S", "4i", 0.4491, 0, 0.7237]], "relaxed_in": "r²SCAN+rVV10", "starting_structure": "a calculated one from the Alexandria database"}, "values": {"net_doping_per_cm3": [1e+18, 1e+19, 1e+20, 1e+21], "seebeck_coefficient_microvolt_per_K": {"300 K": [20, 20, 20, 13], "600 K": [26, 26, 26, 20], "900 K": [26, 26, 26, 22]}, "seebeck_coefficient_with_scattering_by_density_of_states_microvolt_per_K": {"300 K": [-17, -17, -12, 22], "600 K": [-52, -51, -47, -2], "900 K": [-53, -53, -51, -26]}, "seebeck_coefficient_by_axis_microvolt_per_K": {"best conducting": {"300 K": [21, 21, 20, 14], "600 K": [25, 25, 25, 21], "900 K": [26, 26, 26, 23]}, "second": {"300 K": [16, 16, 16, 9], "600 K": [23, 23, 23, 15], "900 K": [20, 20, 20, 15]}, "third": {"300 K": [48, 48, 44, 13], "600 K": [70, 70, 66, 33], "900 K": [75, 75, 74, 55]}}, "conductivity_over_relaxation_time_1e18_per_ohm_m_s": {"300 K": [110, 110, 110, 130], "600 K": [110, 110, 110, 120], "900 K": [110, 110, 110, 120]}, "conductivity_over_relaxation_time_by_axis_1e18_per_ohm_m_s": {"best conducting": {"300 K": [230, 230, 230, 270], "600 K": [230, 230, 230, 260], "900 K": [230, 230, 230, 250]}, "second": {"300 K": [86, 86, 87, 96], "600 K": [83, 83, 84, 93], "900 K": [81, 81, 82, 89]}, "third": {"300 K": [12, 12, 13, 16], "600 K": [11, 11, 11, 14], "900 K": [10, 10, 10, 13]}}, "undoped_seebeck_coefficient_microvolt_per_K": {"300 K": 20, "600 K": 26, "900 K": 26}, "undoped_seebeck_coefficient_with_scattering_by_density_of_states_microvolt_per_K": {"300 K": -17, "600 K": -52, "900 K": -53}, "undoped_seebeck_coefficient_by_axis_microvolt_per_K": {"best conducting": {"300 K": 21, "600 K": 25, "900 K": 26}, "second": {"300 K": 16, "600 K": 23, "900 K": 20}, "third": {"300 K": 48, "600 K": 70, "900 K": 75}}, "undoped_conductivity_over_relaxation_time_1e18_per_ohm_m_s": {"300 K": 110, "600 K": 110, "900 K": 110}, "undoped_conductivity_over_relaxation_time_by_axis_1e18_per_ohm_m_s": {"best conducting": {"300 K": 230, "600 K": 230, "900 K": 230}, "second": {"300 K": 86, "600 K": 83, "900 K": 81}, "third": {"300 K": 12, "600 K": 11, "900 K": 10}}, "undoped_carriers_of_each_sign_per_cm3": {"300 K": 1.1e+21, "600 K": 1.2e+21, "900 K": 1.2e+21}, "fermi_level_below_the_valence_band_top_eV": {"300 K": [0.17, 0.17, 0.18, 0.23], "600 K": [0.16, 0.16, 0.17, 0.23], "900 K": [0.15, 0.15, 0.16, 0.23]}, "conductivity_mass_in_electron_masses": {"300 K": [0.74, 0.74, 0.75, 0.85], "600 K": [0.81, 0.81, 0.82, 0.92], "900 K": [0.9, 0.9, 0.91, 1.0]}, "seebeck_mass_in_electron_masses": {"300 K": [2.5, 2.5, 2.4, 1.7], "600 K": [2.0, 2.0, 2.0, 1.6], "900 K": [1.7, 1.7, 1.7, 1.4]}, "highest_power_factor_over_relaxation_time_1e10_W_per_m_K2_s": {"300 K": null, "600 K": null, "900 K": 7.3}, "doping_at_that_power_factor_per_cm3": {"300 K": null, "600 K": null, "900 K": 2e+20}, "seebeck_coefficient_at_that_power_factor_microvolt_per_K": {"300 K": null, "600 K": null, "900 K": 26}, "overlap_of_these_bands_eV": 0.97}, "ground_state": {"method": "r²SCAN+rVV10", "program": "dft", "energy_above_hull_meV_per_atom": 54, "magnetic_order": "none"}, "notes_on_the_results": {"notes": ["The undoped crystal's own electrons and holes change the coefficient by 10 μV/K or more up to 10²¹ per cm³ at 300 K, up to 10²¹ at 600 K and up to 10²¹ at 900 K, and the second set's often at heavier doping and lower temperature too. Those values hang on the overlap, and on giving electrons and holes the same relaxation time. r²SCAN can close a real gap. HSE06 gives these bands no gap.", "The bands have an overlap of 0.97 eV, against an overlap of 0.99 eV without spin–orbit coupling. A narrow gap or an overlap can change much with the method, and these results with it.", "Within 0.3 eV of their top, the valence bands have maxima at a point near k = (0.78, 0.13, 0.02) (2 valleys), at a point near k = (0, 0.22, 0.5) (2 valleys, 0.03 eV lower) and at the zone-boundary point k = (0.5, 0.5, 0) (one valley, 0.11 eV lower). Here k is in the reciprocal axes of the conventional cell. Valleys with a barrier of under 15 meV between them count as one. Where two bands cross, the interpolation can make the crossing look like a valley.", "The sums count the calculated bands' states within 1.2 eV of the band edges, with BoltzTraP2's limit on the Fermi function's argument (fd._FD_XMAX) set to 60. For the second set, our script finds the mean squared velocity at each energy in bins of 0.005 meV, on up to eight randomly shifted k-meshes.", "BoltzTraP2 interpolated the bands from 2,710 k-points that symmetry leaves distinct, and misses further points in and around the overlap by about 2 meV. The crystal's lattice planes lie up to 10.4 Å apart, so each k-point near a band edge was put on a line of 16 across the zone, at right angles to those planes. As a check, the sums were repeated with lines of half as many, and with a Fourier series that is smoother from one line to the next, and on a coarser mesh of the interpolated bands, each time with other random shifts. That changes the given tables of Seebeck coefficients and conductivities by 1% or less, with a coefficient's size taken as at least 86 μV/K and at most 500. Any that it changes by over 5%, or doesn't give, is null, as is an axis's coefficient wherever its conductivity is. So is any mass or power factor that rests on one, or itself changes by over 10%, or whose best doping isn't settled.", "If the real crystal has a gap, even HSE06 may leave it too narrow or closed, since the structure was relaxed without one, which can move the bonds that set it.", "The undoped values hang on the overlap, and the coefficient above all on the assumption that electrons and holes have the same relaxation time. At 300, 600 and 900 K the two sets disagree even in its sign, so the bands alone don't settle it.", "The values without an axis are for grains of all orientations side by side. In so low a symmetry the axes are the conductivity's principal ones, which are found anew at each doping and temperature. It can conduct under 5% as well along the third as it does at best, so the coefficient there is of little use, and a few carriers of the other sign can set it.", "The highest power factor is sought among the dopings of 10¹⁷ to 10²¹ per cm³ that give the coefficient the carriers' own sign, and leave the Fermi level within 0.5 eV of the overlap. At 900 K its coefficient is under 100 μV/K in size, so the carriers' own conduction of heat would leave a poor thermoelectric."]}, "run_times": {"this_property": ["r²SCAN single point (10 atoms, 48 k-points): 8 s on 4 vCPUs (AMD EPYC).", "r²SCAN single point (10 atoms, 480 k-points): 14 s on 16 vCPUs (AMD EPYC).", "r²SCAN single point with band energies (10 atoms, 225 k-points, bands at 314 k-points): 19 s on 16 vCPUs (AMD EPYC).", "r²SCAN+SOC single point with band energies, 4 runs (10 atoms, 288 k-points): from 41 s (bands at 59 k-points) to 2.4 min (bands at 297 k-points) on 16 vCPUs, summing to 5.3 min.", "r²SCAN+SOC single point with band energies, 9 runs (10 atoms, 288 k-points): from 58 s (bands at 224 k-points) to 3.0 min (bands at 223 k-points) on 16 vCPUs (Intel Xeon), summing to 18 min.", "BoltzTraP2, band interpolation and Boltzmann transport, 2 runs (10 atoms, 7 bands, 2,710 irreducible k-points): 2.8 to 3.3 min each on 16 vCPUs (AMD EPYC).", "BoltzTraP2, band interpolation and Boltzmann transport, 2 runs (10 atoms, 7 bands): 74 s (1,452 irreducible k-points) and 1.7 min (2,710 irreducible k-points) on 4 vCPUs (AMD EPYC).", "BoltzTraP2, band interpolation and search for valleys (10 atoms, 7 bands, 707 irreducible k-points): 26 s on 4 vCPUs (AMD EPYC).", "Together these used 8.2 vCPU-hours."]}}